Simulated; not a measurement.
{"formula": "Hf2Ta4Al3C3", "space_group": "C2/c", "property": "electric field gradients and quadrupole couplings", "method": {"name": "r²SCAN", "program": "dft", "known_error": "In our tests on 74 crystals, 83 quadrupole couplings of various elements lay typically 10% from the measured ones, and within 25% four times in five, though small ones can be far off."}, "notes": ["The gradients are for atoms at rest. Vzz is the tensor's principal value of largest size. A coupling is the size of eQVzz/h, for the isotope's tabulated quadrupole moment Q (Stone, IAEA, INDC(NDS)-0833, 2021). A site's number counts its element's sites in the structure's order.", "Spin–orbit coupling is left out, which can move the gradients at and beside Hf and Ta. In our tests it moved some heavy elements' by next to nothing, and Bi's in Bi₂Se₃ by over half."], "caution": "Some of these results are doubtful; see the notes after them.", "values": {"sites": {"Hf": {"Vzz_1e21_V_per_m2": 9.18, "asymmetry": 0.27, "isotope": "177Hf", "quadrupole_coupling_size_MHz": 748, "highest_NQR_line_MHz": 159}, "Ta1": {"Vzz_1e21_V_per_m2": 8.73, "asymmetry": 0.31, "isotope": "181Ta", "quadrupole_coupling_size_MHz": 669, "highest_NQR_line_MHz": 142}, "Ta2": {"Vzz_1e21_V_per_m2": 8.83, "asymmetry": 0.32, "isotope": "181Ta", "quadrupole_coupling_size_MHz": 677, "highest_NQR_line_MHz": 144}, "Al1": {"Vzz_1e21_V_per_m2": -4.02, "asymmetry": 0.37, "Vzz_axis": "at 36° to its shortest bond (to Ta)", "isotope": "27Al", "quadrupole_coupling_size_MHz": 14.2, "highest_NQR_line_MHz": 4.17}, "Al2": {"Vzz_1e21_V_per_m2": -4.05, "asymmetry": 0.38, "Vzz_axis": "at 36° to its shortest bond (to Ta)", "isotope": "27Al", "quadrupole_coupling_size_MHz": 14.4, "highest_NQR_line_MHz": 4.19}, "C1": {"Vzz_1e21_V_per_m2": 0.49, "asymmetry": 0.32}, "C2": {"Vzz_1e21_V_per_m2": 0.36, "asymmetry": 0.7}}}, "structure": {"cell": {"a": 9.406, "b": 5.427, "c": 14.36, "beta": 102.7}, "sites": [["Hf", "8f", 0.0485, 0.082, 0.9013], ["Ta", "8f", 0.1119, 0.4126, 0.0854], ["Ta", "8f", 0.2234, 0.4184, 0.4147], ["Al", "4e", 0, 0.533, 0.25], ["Al", "8f", 0.1919, 0.1076, 0.251], ["C", "4c", 0.25, 0.25, 0], ["C", "8f", 0.0837, 0.251, 0.5]], "relaxed_in": "r²SCAN", "starting_structure": "a calculated one from the Open Quantum Materials Database"}, "ground_state": {"method": "r²SCAN", "program": "dft", "energy_above_hull_meV_per_atom": 5, "magnetic_order": "none"}, "notes_on_the_results": {"notes": ["By Löwdin's projections, Al1's p orbital along the axis of Vzz holds 1.00 electrons, and the two across it 0.69 each on average; Al2's p orbital along the axis of Vzz holds 1.00 electrons, and the two across it 0.69 each on average. These counts move charge from anions to cations, so they compare only between sites with like neighbours, and to about 0.03 electron. In our tests such counts followed large changes of a gradient, but not always those of about 10%.", "At Hf, Ta1, Ta2, C1 and C2, a coarser mesh of k-points may change the gradient by up to a quarter, or by 0.04 × 10²¹ V/m² where it is small."]}, "run_times": {"this_property": ["r²SCAN single point with electric field gradients, 2 runs (24 atoms): 11 s (243 k-points) and 23 s (576 k-points) on 16 vCPUs (AMD EPYC).", "r²SCAN single point (24 atoms, 243 k-points): 35 s on 16 vCPUs (Intel Xeon).", "Together these used 18 vCPU-minutes."]}}